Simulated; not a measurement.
{"step": "CoO(acac)* → CoO* + acac*", "abbreviations": {"acac": "acetylacetonate, C5H7O2"}, "face": "Co(0001)", "about": "Part of a network of reactions for the thermal atomic layer deposition of Co on itself. The slab was cut from the crystal at rev-vdW-DF2's lattice (a = 2.478, c = 4.003 Å), and is 6.0 Å thick, with its lowest 50% of atoms held. It's a magnet in rev-vdW-DF2, with up to 1.7 μB on an atom, and the learned potentials that proposed its structures take no spin. In rev-vdW-DF2's tests of this slab with Cl, CO and an adatom, a finer k-mesh than the energies' moved an energy of adsorption by up to 0.02 eV (1.2%), a wider cell (where the site was the same) by 0.01 eV (0.7%), and more held layers by 0.02 eV (0.9%), where the percentages are of those energies' mean size. r²SCAN+rVV10 makes the clean slab a stronger magnet than rev-vdW-DF2 does (1.80 μB an atom against 1.67), and can stand apart on it: counted from CH₄ and H₂, it puts a C atom 0.67 eV higher, against at most 0.13 on the pure metals without spin.", "method": "Plane-wave PAW DFT in our DFT code. rev-vdW-DF2 made the structures and vibrations, from starts that learned potentials proposed, and r²SCAN+rVV10, optB88-vdW and RPBE are single points on those structures. optB88-vdW is close kin to rev-vdW-DF2, so their agreement shows little, and RPBE has no dispersion, so it binds large fragments too weakly. A star marks what is adsorbed. Each fragment is alone in its cell on a clean face, where a film that grows is crowded and rough. Energies are electronic, with no zero-point energy unless they say so. The slab is Co64, with its lowest 32 atoms held, in a cell of 0.85 nm² by 22.5 Å, with a dipole correction. Its k-mesh is 2×2 shifted for structures and 3×3 shifted for energies, which are extrapolated from a Gaussian smearing of 0.2 eV. Each energy had a search for lower electronic states. rev-vdW-DF2's also tested for a magnet, and the other methods have spin only where it found one. Wavenumbers are with the slab held still, so by the reduced mass the stretch of a bond to one of its atoms is too low, by up to about half where that atom is much the lighter. Reactants and products are each at their lowest found, and apart, from runs that aren't among those timed here. Atoms count as bonded within 1.22 times the sum of their covalent radii plus 0.1 Å, and hollows of different stacking aren't told apart.", "search": "The learned potential PET-MAD began 32 scans, and refined the lowest, which it also tried at 24 other places. Another learned potential climbed from 32 copies of the lowest tops. DFT tried 2 of the lowest paths, and a lower one may exist. Moves between sites and conformers are taken to be faster than the step. One calculator jumped between all these structures, which is the likely cause of any warning on its trajectory's energy.", "known_errors": ["Against 15 barriers of small molecules on Ru, Rh, Ir and NiAl, derived from measurements (three are those of functionals that match molecular beams, one of them RPBE), the mean absolute error was 0.41 eV (46% of the mean size) in rev-vdW-DF2, 0.50 (55%) in r²SCAN+rVV10, 0.35 (39%) in optB88-vdW and 0.16 (18%) in RPBE. On average rev-vdW-DF2 put the 7 from the gas 0.56 eV (77%) too low, the 5 splittings on the surface 0.29 eV (31%) too low and the 3 recombinations 0.28 eV (22%) too high. In rev-vdW-DF2, 29 differences between them of over 0.2 eV (0.87 on average) were 58% off, and 86% had the right sign. So rev-vdW-DF2 missed our pass mark (0.2 eV and 25%, with differences under 50% off and 85% right in sign). RPBE met it. Trends between faces are barely tested. No measured case had a halogen, a precursor or a large ligand, or was on Mo or a silicide.", "In all 26 whole reactions that were checked against tabulated enthalpies (of metal halides, carbonyls and RuO₄), all four methods put the way from the gaseous precursor to the film too far uphill, by a mean 1.6 to 1.9 eV a molecule (47% to 57% of the mean size). Their spread doesn't show this error, and how it's shared among the steps is unknown.", "A random 162 steps were searched again on PET-MAD alone, about three times as hard and from another seed. In rev-vdW-DF2 its top was over 0.1 eV lower (about 14% of a typical barrier) in 24, and that much higher in 11. Only 10 of the lower ones were converged saddles that lead to the products, and those were at most 0.5 eV lower.", "As a test of the program alone, VASP made r²SCAN+rVV10 single points on the same structures for 1099 steps of smaller fragments without spin. Its barriers differed from our DFT code's by a mean 0.004 eV (0.6% of their mean size), and by at most 0.03."], "outcome": "The top is a saddle that was converged on DFT's forces, with a negative curvature along its mode. DFT relaxations from its two sides gave the structures before and after it. Those could stop at 0.05 eV/Å, so either may be a shelf and no true minimum.", "top_above_the_reactants_eV": {"rev-vdW-DF2": 0.78, "r²SCAN+rVV10": 0.9, "optB88-vdW": 0.9, "RPBE": 1.79, "range": "1.01 eV, 92% of their mean size (0.12 eV without RPBE)"}, "reaction_energy_eV": {"rev-vdW-DF2": 0.41, "r²SCAN+rVV10": 0.21, "optB88-vdW": 0.54, "RPBE": 1.3, "range": "1.09 eV, 177% of their mean size (0.33 eV without RPBE)", "signs": "agree"}, "rates": {"about": "By transition-state theory, at kT/h over the highest in free energy of the top and the two sides, with no tunnelling, diffusion or count of equivalent paths. Where two fragments meet, a constant is per site, and is to be multiplied by both coverages. The adsorbate's atoms vibrate harmonically on a rigid slab, with imaginary modes and those under 50 cm⁻¹ raised to that, which understates the entropy of what is loosely bound.", "°C": [200, 300, 400], "forward": {"rev-vdW-DF2_zero_point_change_to_the_top_eV": -0.08, "rev-vdW-DF2_prefactor_over_the_top_at_300_°C_per_s": "1.3e+11", "log10_rate_constant_per_s": {"rev-vdW-DF2": [3.7, 5.0, 6.0], "r²SCAN+rVV10": [2.4, 3.9, 5.0], "optB88-vdW": [2.4, 3.9, 5.0], "RPBE": [-7.1, -3.9, -1.6], "range": [10.8, 8.9, 7.6], "range_without_RPBE": [1.3, 1.1, 1.0]}}, "backward": {"rev-vdW-DF2_zero_point_change_to_the_top_eV": -0.02, "rev-vdW-DF2_prefactor_over_the_top_at_300_°C_per_s": "4.1e+12", "log10_rate_constant_per_s": {"rev-vdW-DF2": [8.9, 9.5, 10.0], "r²SCAN+rVV10": [5.5, 6.7, 7.6], "optB88-vdW": [9.0, 9.6, 10.1], "RPBE": [7.5, 8.4, 9.1], "range": [3.5, 2.9, 2.5], "range_without_RPBE": [3.5, 2.9, 2.5]}}}, "in_rev-vdW-DF2": {"apart": {"CoO(acac)*": "Co to 3 Co; O to 1 Co; O to 3 Co", "CoO*": "Co to 3 Co; O to 3 Co", "acac*": "C to 1 Co (×2); O to 2 Co (×2); C to 2 Co"}, "along_the_path": {"before": {"eV_against_the_top_on_the_structures_mesh": -0.6, "parting_Co1–O7_Å": 1.89, "bonded": "Co to 3 Co; C to 1 Co (×2); O to 1 Co; C to 2 Co; O to 2 Co; O to 3 Co"}, "top": {"eV_against_the_top_on_the_structures_mesh": 0.0, "parting_Co1–O7_Å": 2.57, "bonded": "Co to 4 Co; C to 1 Co (×2); O to 2 Co (×2); C to 2 Co; O to 3 Co"}, "after": {"eV_against_the_top_on_the_structures_mesh": -0.01, "parting_Co1–O7_Å": 2.95, "bonded": "Co to 4 Co; C to 1 Co (×2); O to 2 Co (×2); C to 2 Co; O to 3 Co"}}, "at_the_top": {"bonds_to_the_slab_Å": {"Co1–Co(s)": [2.26, 2.28, 2.52, 2.73], "C6–Co(s)": [2.04], "O7–Co(s)": [2.04, 2.08], "C8–Co(s)": [2.25, 2.27], "C10–Co(s)": [2.03], "O15–Co(s)": [2.0, 2.13], "O16–Co(s)": [1.93, 2.02, 2.02]}, "own_bonds_Å": {"C2–C6": 1.51, "C6–O7": 1.38, "C6–C8": 1.46, "C8–C10": 1.46, "C10–C11": 1.51, "C10–O15": 1.36, "Co1–O16": 1.88}, "bader_charge_e": -1.68, "bader_charges_e": {"Co1": 0.53, "C2": 0.03, "C6": 0.44, "O7": -1.07, "C8": -0.16, "C10": 0.47, "C11": 0.03, "O15": -1.06, "O16": -1.01}, "work_function_eV": {"clean": 5.21, "with_it": 4.04}, "d_band_centre_of_the_bonded_atoms_when_clean_eV": -1.39, "moment_of_the_cell_μB": {"clean": 106.89, "with_it": 107.68}, "largest_move_of_a_slab_atom_Å": 0.22, "wavenumbers_cm-1": "46 95 113 118 122 155 193 211 216 222 238 246 253 274 331 353 379 384 430 447 470 542 614 793 811 884 931 975 991 998 1076 1168 1198 1214 1343 1347 1364 1403 1407 1419 1423 2902 2902 2960 2963 3016 3018 3033", "structure_Å": "Co1 0.00 0.00 1.75; C2 4.67 0.02 2.95; H3 4.84 -1.02 2.64; H4 4.24 0.01 3.97; H5 5.64 0.54 2.99; C6 3.72 0.71 2.01; O7 2.57 0.00 1.75; C8 3.69 2.17 1.99; H9 4.56 2.63 2.46; C10 2.49 3.00 2.00; C11 2.44 4.18 2.94; H12 1.68 4.90 2.61; H13 3.41 4.69 3.00; H14 2.17 3.83 3.95; O15 1.28 2.43 1.73; O16 -1.81 0.35 1.41; Co(s) 0.57 -1.17 -0.09; Co(s) -0.72 1.16 -0.08; Co(s) 1.67 1.02 0.17; Co(s) -1.91 -1.10 0.14; Co(s) 4.31 1.11 0.10; Co(s) 3.02 -1.05 0.06; Co(s) 3.09 3.25 0.08; Co(s) 0.57 3.26 0.05; Co(s) -3.15 1.09 0.09"}}, "doubts": ["Some of these results are doubtful; see the notes after them."], "notes_on_the_results": {"doubts": ["On a rigid slab the saddle has no imaginary mode, so its lowest one is left out of the rates."]}, "run_times": ["a search for a fragment's poses with the learned potential PET-MAD (80 atoms): 663 s on 16 vCPUs (Intel Xeon).", "a search for a step's saddles with the learned potential PET-MAD (80 atoms): 2,255 s on 16 vCPUs (Intel Xeon).", "rev-vdW-DF2 search for a saddle and its ends in our DFT code, with the learned potential PET-MAD choosing the steps (80 atoms): 1,660 s on 16 vCPUs (AMD EPYC).", "rev-vdW-DF2 relaxation of a slab in our DFT code (64 atoms): 82 s on 16 vCPUs (Intel Xeon).", "rev-vdW-DF2 single point on a slab in our DFT code, with a search for lower electronic states, 3 runs (64 to 80 atoms): 138 to 353 s each on 16 vCPUs (Intel Xeon).", "r²SCAN+rVV10 single point on a slab in our DFT code, with a search for lower electronic states, 2 runs (64 to 80 atoms): 241 to 819 s each on 16 vCPUs (AMD EPYC, Intel Xeon).", "optB88-vdW single point on a slab in our DFT code, with a search for lower electronic states, 2 runs (64 to 80 atoms): 113 to 277 s each on 16 vCPUs (AMD EPYC, Intel Xeon).", "RPBE single point on a slab in our DFT code, with a search for lower electronic states, 2 runs (64 to 80 atoms): 124 to 163 s each on 16 vCPUs (AMD EPYC).", "searches for saddles and their ends with a learned potential, and not DFT (80 atoms): 21 s on one shared H100.", "rev-vdW-DF2 force constants of an adsorbate by finite differences in our DFT code, 3 runs (80 atoms): 376 to 759 s each on 16 vCPUs (AMD EPYC)."]}